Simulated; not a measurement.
{"material": "amorphous Hf₈₁Ba₁₉ oxide", "family": "amorphous high-κ oxides", "design": {"base": "Hf", "second": "Ba", "second_percent": 19, "third": null, "third_percent": 0, "fourth": null, "fourth_percent": 0, "nitrogen": 0}, "nominal_atomic_percent": {"Ba": 6.76, "Hf": 28.83, "O": 64.41}, "method": "One cell of this glass, which learned potentials quenched from the melt and DFT then relaxed. One cell's values scatter about the glass's. Springs kept the hot anions from pairing. So fast a quench leaves more disorder than a real glass has, and the composition may really crystallise or unmix. VASP then calculated the cells in r²SCAN+rVV10 at one k-point, without spin. A cell counts as relaxed if no force is over 0.15 eV/Å. A learned potential proposes how the ions follow a strain or a field, and directions in which it slides are pinned. That can leave one cell's modulus a fifth too high. The moduli are Voigt's averages, an upper bound. Neighbours are counted within 1.32 times the cation's usual distance to its three nearest anions, and their means are over the cations. The mean bond length averages each kind of bond's median. The formation energy is from the elements' crystals and molecules, whose runs had their own cutoff and k-meshes, with no correction. The electrons' responses are plain r²SCAN's. The spectrum is of independent electrons on a finer mesh, with the empty bands raised by HSE06's shift. Tauc's line is fitted where α is 30,000 to 200,000 per cm, and no gap is given where it ends well below the cells' lowest transitions. The index is at 633 nm, from ε∞ in a finite field, with that spectrum's dispersion.", "check_against_measurements": {"summary": "Against measurements on dense films and bulk glasses of oxides and oxynitrides, this method's mean error, and its root-mean-square error in a change, were: density 1% low and 5% (45 cases); Young's modulus 18% low and 21% (29 cases); index 1% high and 3% (34 cases); dielectric constant κ 3% low and 37% (76 cases); Tauc gap 13% low and 23% (31 cases, and 1 with no value). Over amorphous materials of all sorts, they were 1% high and 2% for 50 bond lengths, and 1% high and 13% for 53 coordination numbers. No formation energy or thermal conductivity was compared.", "properties": {"density": {"bar": "met", "least_change_taken_as_resolved": "12%"}, "Young's modulus": {"bar": "missed, with an error in a change of 21% (23% among films), against a bar of 11% and 64% for predicting no change", "least_change_taken_as_resolved": "26%"}, "refractive index": {"bar": "missed, with an error in a change of 4.1% among films, against a bar of 3.5% and 19% for predicting no change", "least_change_taken_as_resolved": "7%"}, "dielectric constant κ": {"bar": "missed, with an error in a change of 37% (45% among films), against a bar of 15% and 90% for predicting no change", "least_change_taken_as_resolved": "57%"}, "Tauc gap": {"bar": "missed, with an error in a change of 23%, against a bar of 9% and 39% for predicting no change", "least_change_taken_as_resolved": "26%"}, "mean bond length": {"bar": "missed, with an error in a change of 2.7% among films, against a bar of 2% and 22% for predicting no change", "least_change_taken_as_resolved": "4%"}, "mean coordination number": {"bar": "missed, with an error in a change of 13% (15% among films), against a bar of 10% and 69% for predicting no change", "least_change_taken_as_resolved": "17%"}}}, "atoms_in_the_cell": {"Ba": 6, "Hf": 29, "O": 64}, "density_g_per_cm3": 8.666, "youngs_modulus_gpa": 113.122, "mean_coordination": 6.543, "mean_bond_length_angstrom": 2.239, "formation_energy_ev_per_atom": -3.654, "static_dielectric_constant": 18.529, "refractive_index": 2.035, "tauc_gap_ev": 5.322, "bulk_modulus_gpa": 90.737, "shear_modulus_gpa": 43.771, "electronic_dielectric_constant": 4.027, "hse06_gap_between_levels_at_gamma_ev": 5.255, "failures": [], "structure_from_the_learned_potential": {"cubic_cell_side_angstrom": 11.068, "positions_angstrom": {"Ba": [[9.783, 2.701, 7.989], [6.71, 0.493, 7.777], [9.128, 2.77, 3.983], [1.772, 3.037, 10.222], [5.794, 2.943, 0.615], [3.344, 9.652, 6.844]], "Hf": [[6.197, 8.683, 4.944], [2.334, 0.664, 2.074], [3.482, 6.36, 1.24], [6.66, 5.92, 2.667], [4.356, 10.934, 10.665], [5.277, 0.814, 4.174], [3.654, 4.995, 8.044], [3.021, 2.659, 5.958], [0.414, 5.266, 2.222], [8.928, 6.087, 5.184], [0.357, 6.627, 10.079], [7.521, 10.61, 1.66], [9.262, 9.353, 10.091], [10.167, 1.331, 1.119], [7.692, 7.917, 7.632], [4.777, 9.153, 2.333], [9.293, 4.31, 0.056], [3.304, 7.659, 9.379], [9.067, 9.934, 4.918], [1.222, 9.77, 10.449], [3.645, 5.874, 4.503], [6.794, 4.762, 8.399], [6.124, 3.565, 5.518], [0.917, 0.6, 4.826], [10.985, 8.49, 7.297], [6.252, 7.98, 10.636], [9.692, 8.073, 2.121], [1.327, 8.362, 4.045], [0.649, 4.881, 5.481]], "O": [[5.365, 4.918, 6.856], [2.638, 7.517, 5.244], [7.321, 3.077, 7.098], [6.736, 9.161, 3.014], [4.518, 6.621, 10.601], [1.691, 10.239, 3.494], [8.933, 10.999, 0.083], [5.652, 1.052, 9.909], [4.957, 1.716, 6.073], [10.851, 10.206, 9.126], [3.273, 10.075, 1.258], [8.14, 8.461, 0.64], [1.395, 8.228, 8.672], [1.963, 5.069, 0.938], [0.837, 0.287, 0.551], [10.646, 4.84, 9.646], [10.367, 5.207, 3.932], [8.313, 1.454, 1.915], [5.466, 6.905, 4.338], [8.428, 6.833, 3.082], [5.65, 7.39, 1.525], [5.078, 4.307, 9.346], [4.775, 9.031, 9.591], [4.576, 9.841, 4.344], [10.733, 8.621, 0.251], [10.162, 2.42, 10.563], [1.033, 2.832, 5.271], [2.143, 5.716, 9.301], [9.18, 9.412, 7.031], [10.036, 0.579, 5.294], [8.045, 7.978, 5.429], [3.394, 1.545, 0.588], [10.213, 6.109, 0.732], [1.847, 5.288, 3.721], [4.618, 5.189, 2.434], [6.568, 2.307, 4.013], [10.3, 8.458, 4.157], [5.864, 9.784, 0.57], [2.558, 4.964, 6.206], [9.182, 10.055, 2.733], [10.384, 3.566, 1.683], [7.374, 4.88, 4.449], [7.168, 10.682, 5.08], [7.964, 5.988, 7.015], [2.867, 3.077, 7.889], [0.81, 9.624, 5.866], [5.661, 0.384, 2.263], [0.538, 7.317, 2.462], [2.292, 0.785, 6.209], [10.912, 6.793, 6.189], [7.457, 9.218, 9.241], [3.343, 1.379, 3.707], [3.266, 7.711, 2.719], [4.255, 3.896, 4.753], [7.571, 4.804, 1.294], [6.043, 8.827, 6.935], [3.899, 6.977, 7.683], [9.883, 7.576, 8.923], [7.943, 3.795, 9.729], [9.914, 4.362, 6.182], [2.067, 7.785, 11.061], [0.5, 1.393, 2.845], [2.762, 10.576, 9.477], [6.935, 6.691, 9.207]]}}, "structure_relaxed_by_dft": {"cubic_cell_side_angstrom": 11.041, "positions_angstrom": {"Ba": [[9.769, 2.685, 7.95], [6.728, 0.467, 7.757], [9.121, 2.765, 3.99], [1.773, 2.998, 10.189], [5.777, 2.945, 0.608], [3.353, 9.642, 6.84]], "Hf": [[6.179, 8.665, 4.942], [2.319, 0.667, 2.081], [3.458, 6.372, 1.23], [6.629, 5.905, 2.663], [4.351, 10.92, 10.642], [5.274, 0.801, 4.185], [3.646, 4.962, 8.02], [3.001, 2.653, 5.917], [0.418, 5.237, 2.213], [8.902, 6.081, 5.158], [0.356, 6.61, 10.057], [7.496, 10.595, 1.654], [9.246, 9.32, 10.074], [10.135, 1.328, 1.125], [7.689, 7.892, 7.617], [4.761, 9.151, 2.333], [9.264, 4.294, 0.053], [3.309, 7.623, 9.346], [9.042, 9.9, 4.88], [1.247, 9.737, 10.444], [3.651, 5.856, 4.492], [6.779, 4.749, 8.37], [6.107, 3.542, 5.504], [0.919, 0.586, 4.824], [10.963, 8.502, 7.297], [6.242, 7.967, 10.607], [9.676, 8.035, 2.107], [1.346, 8.322, 4.027], [0.649, 4.899, 5.471]], "O": [[5.349, 4.899, 6.833], [2.636, 7.49, 5.26], [7.319, 3.069, 7.073], [6.728, 9.153, 3.012], [4.52, 6.599, 10.575], [1.682, 10.203, 3.469], [8.917, 10.967, 0.09], [5.666, 1.05, 9.886], [4.945, 1.707, 6.053], [10.837, 10.163, 9.093], [3.25, 10.048, 1.236], [8.124, 8.423, 0.632], [1.386, 8.202, 8.687], [1.962, 5.049, 0.921], [0.831, 0.293, 0.552], [10.617, 4.835, 9.622], [10.336, 5.206, 3.914], [8.267, 1.461, 1.904], [5.46, 6.895, 4.326], [8.389, 6.831, 3.073], [5.615, 7.391, 1.527], [5.067, 4.288, 9.327], [4.75, 9.026, 9.568], [4.552, 9.811, 4.344], [10.727, 8.578, 0.243], [10.125, 2.407, 10.528], [1.011, 2.829, 5.26], [2.143, 5.7, 9.275], [9.157, 9.401, 7.008], [10.002, 0.567, 5.287], [8.027, 7.967, 5.417], [3.396, 1.548, 0.6], [10.176, 6.091, 0.744], [1.842, 5.282, 3.712], [4.596, 5.191, 2.435], [6.558, 2.293, 3.99], [10.276, 8.418, 4.134], [5.861, 9.769, 0.561], [2.564, 4.935, 6.184], [9.174, 10.039, 2.709], [10.358, 3.541, 1.679], [7.34, 4.871, 4.428], [7.133, 10.667, 5.059], [7.934, 5.972, 6.986], [2.86, 3.055, 7.863], [0.808, 9.6, 5.838], [5.597, 0.359, 2.257], [0.551, 7.283, 2.441], [2.271, 0.782, 6.226], [10.886, 6.801, 6.179], [7.44, 9.197, 9.221], [3.298, 1.369, 3.742], [3.246, 7.703, 2.743], [4.249, 3.881, 4.722], [7.551, 4.809, 1.282], [6.037, 8.834, 6.928], [3.907, 6.95, 7.653], [9.837, 7.557, 8.893], [7.923, 3.782, 9.698], [9.882, 4.374, 6.154], [2.094, 7.75, 0.017], [0.489, 1.387, 2.844], [2.745, 10.596, 9.452], [6.918, 6.673, 9.182]]}}, "run_times": ["melt and quench on the learned potential PET-MAD-S 1.6 (with VASP's single points, to correct its pressure), 6 runs (99 to 101 atoms): 4,856 to 14,527 s each on 4 vCPUs (AMD EPYC, Intel Xeon).", "r²SCAN+rVV10 relaxation in VASP, 6 runs (99 to 101 atoms): 347 to 1,986 s each on 16 vCPUs (AMD EPYC, Intel Xeon).", "r²SCAN response to a field in VASP, 4 runs (99 to 101 atoms): 1,092 to 2,416 s each on 16 vCPUs (AMD EPYC, Intel Xeon).", "r²SCAN+rVV10 force constants in VASP, 4 runs (99 to 101 atoms): 653 to 1,000 s each on 16 vCPUs (AMD EPYC).", "r²SCAN+rVV10 elastic constants in VASP, 6 runs (99 to 101 atoms): 1,037 to 1,641 s each on 16 vCPUs (AMD EPYC, Intel Xeon).", "HSE06 levels in VASP, 4 runs (99 to 101 atoms): 301 to 520 s each on 16 vCPUs (AMD EPYC, Intel Xeon).", "r²SCAN optical spectrum in VASP, 4 runs (99 to 101 atoms): 592 to 1,145 s each on 16 vCPUs (AMD EPYC, Intel Xeon)."]}